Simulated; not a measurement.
{"formula": "Co3Ni3Ir", "space_group": "P6_3/m", "property": "relaxed structure and formation energy", "method": {"name": "r²SCAN", "program": "dft", "known_error": "On magnetic metals in our tests, it missed measured formation enthalpies by 0.08 eV per atom and volumes by 2% on average. Its competing phases and elements may have used any of our builds. Put on one zero, their energies agreed within 0.13 meV per atom in nine of ten, but about one magnetic run in fifty ended in another state."}, "notes": ["A learned potential took the relaxation's first steps, and DFT finished it. No distortion of lower symmetry was looked for, except any that an order of spins or orbitals brings, so the crystal may be unstable against one.", "The values with spin–orbit coupling rest on a further run, with no atom moved and the spins started along c. All the others leave it out.", "The hull is built from a list of measured and predicted phases of these elements, in the same method. Most of those were relaxed by a learned potential and then loosely by DFT, which in a few left the potential's cell as it was.", "In our tests the cohesive energies of 22 transition metals missed by 0.4 eV per atom on average, and a compound carries its elements' errors in proportion.", "The states at the Fermi level are averaged over about 0.1 eV.", "The formation energy is relative to ferromagnetic fcc Co (lower in r²SCAN than its usual form), ferromagnetic fcc Ni and fcc Ir.", "Our list of phases has no other structure of this formula, so none was compared.", "r²SCAN puts the magnetic metals Cr, Fe and Co too low in energy beside many of their compounds, so one that has been made can seem unstable, most of all where that element is among its competing phases. In our tests, the formation energies of CoSb, Co₂P, Zr₂Co, HfCo₂, FeGe, FeSi and Cr₃Si lay about 0.1 to 0.2 eV per atom above measured ones, but those of Pt's alloys with Cr or Fe (CrPt₃, FePt, FePt₃ and Fe₃Pt) lay about as far below.", "The magnetic orders were compared without spin–orbit coupling, which is strong on Ir, and can change which is lowest.", "r²SCAN can give a metal moments that are too large, or that the real one lacks, and can choose the wrong order."], "structure": {"cell": {"a": 6.677, "c": 4.098}, "sites": [["Co", "6h", 0.4717, 0.0938, 0.25], ["Ni", "6h", 0.0424, 0.812, 0.25], ["Ir", "2c", "1/3", "2/3", 0.25]], "relaxed_in": "r²SCAN", "before_relaxation": {"source": "a calculated one from the Alexandria database", "space_group": "P6_3/m", "cell": {"a": 6.738, "c": 4.117}, "sites": [["Co", "6h", 0.4726, 0.0932, 0.25], ["Ni", "6h", 0.041, 0.8087, 0.25], ["Ir", "2c", "1/3", "2/3", 0.25]]}}, "values": {"formation_energy_eV_per_atom": 0.008, "energy_above_hull_meV_per_atom": 30, "cohesive_energy_eV_per_atom": 5.03, "band_gap_eV": 0.0, "states_at_fermi_level_per_eV_per_atom": 0.87, "unenhanced_sommerfeld_coefficient_mJ_per_K2_per_mol_of_atoms": 2.05, "density_g_per_cm3": 11.44, "volume_Å3_per_atom": 11.3, "magnetic_order": "ferromagnetic", "kind_of_order_is_decided_in_this_method": true, "net_moment_μB_per_formula_unit": 8.77, "formation_energy_with_spin_orbit_eV_per_atom": 0.007, "band_gap_with_spin_orbit_eV": 0.0, "states_at_fermi_level_with_spin_orbit_per_eV_per_atom": 0.89, "dimensions_of_bonding": 3, "is_polar": false, "nearest_neighbours_Å": {"Ni–Ni": 2.46, "Co–Ni": 2.48, "Co–Ir": 2.52}, "neighbours": {"Co": "5 Ni (1 at 2.48, 3 at 2.52 and 1 at 2.57 Å), 3 Ir at 2.52 Å and 4 Co (2 at 2.53 and 2 at 2.55 Å) [anticuboctahedron]", "Ni": "6 Ni (2 at 2.46 and 4 at 2.49 Å), 5 Co (1 at 2.48, 3 at 2.52 and 1 at 2.57 Å) and 1 Ir at 2.57 Å [anticuboctahedron]", "Ir": "9 Co at 2.52 Å and 3 Ni at 2.57 Å [anticuboctahedron]"}, "lowest_mixture_of_other_formulas": [{"formula": "CoNi", "space_group": "Pmma", "share_of_atoms": 0.429, "formation_energy_eV_per_atom": -0.024, "structure_is_from": "our own calculations"}, {"formula": "Co3Ni", "space_group": "P6_3/mmc", "share_of_atoms": 0.286, "formation_energy_eV_per_atom": -0.021, "structure_is_from": "the Materials Project"}, {"formula": "NiIr", "space_group": "I4_1/amd", "share_of_atoms": 0.286, "formation_energy_eV_per_atom": -0.021, "structure_is_from": "Alexandria"}], "energy_above_that_mixture_meV_per_atom": 30}, "run_times": {"relaxation_and_ground_state": ["The learned potential PET-OMat, first guess at the structure, which DFT may not use (14 atoms): 8 s on 4 vCPUs (AMD EPYC).", "r²SCAN single point, 8 runs (14 atoms): from 15 s (243 k-points, light settings) to 56 s (243 k-points, spin-polarised, light settings) on 4 vCPUs, summing to 4.0 min.", "r²SCAN single point, 8 runs (spin-polarised): from 14 s (28 atoms, 135 k-points, light settings) to 39 s (14 atoms, 540 k-points) on 16 vCPUs, summing to 2.9 min.", "r²SCAN relaxation, 4 runs (spin-polarised): from 27 s (14 atoms, 324 k-points, 5 steps) to 37 s (28 atoms, 180 k-points, 6 steps) on 16 vCPUs, summing to 2.1 min.", "r²SCAN single point, 3 runs (14 atoms, 243 k-points, spin-polarised, light settings): 2.9 to 5.0 min each on 4 vCPUs, summing to 12 min.", "r²SCAN single point (14 atoms, 243 k-points, spin-polarised, light settings): 2.8 min on 16 vCPUs (Intel Xeon).", "r²SCAN single point with band energies (14 atoms, 768 k-points, bands at 174 k-points, spin-polarised): 25 s on 16 vCPUs (AMD EPYC).", "r²SCAN single point with density of states (14 atoms, 175 k-points, 1,400-point k-mesh for the density of states, spin-polarised): 14 s on 16 vCPUs (AMD EPYC).", "r²SCAN+SOC single point with density of states (14 atoms, 175 k-points, 1,400-point k-mesh for the density of states): 48 s on 16 vCPUs (AMD EPYC).", "Together these used 3.5 vCPU-hours."]}}